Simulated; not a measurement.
{"formula": "BaAl2Cl8", "space_group": "P2/c", "property": "orbital make-up of the electronic states", "method": {"name": "r²SCAN+rVV10, with Löwdin's projections of the states", "program": "our DFT code", "known_error": "In our tests on 61 crystals, our DFT code and VASP agreed within 0.05 eV on a centre and 1 point on a share nine times in ten, but another choice of orbitals often changes a share by 10 to 60% of itself, and typically moves a centre by 0.1 eV, or by 0.3 for an early metal's d and 0.7 for a metal's p."}, "notes": ["Our DFT code projects the states on free atoms' orbitals, made orthogonal by Löwdin's method, and our own script averages over energy, so counts and shares are approximate.", "A shell's centre is the mean energy of the middle 80% of its filled states, over all its element's atoms, and its marks are the means around their 10% and 90% points. Its count includes its share of the bonds, so a formally empty shell has one too.", "Energies are from the valence-band top, and states are counted down to −17 eV. A shell may have gaps between its marks, so its centre is a mean and needn't be a level. Weight in a distant band can pull a mark far out, and the centre too.", "The shares of the highest filled and the lowest empty state are means over any states that are degenerate with them. Those within 0.3 eV can differ, since a flatter band nearby can outweigh that state.", "The rest of the states lies in shells that aren't named, such as most elements' outer s, or in no orbital, as between the atoms. At the lowest empty state it is so large that the named shells are a poor description. Most metals' empty p shells aren't projected on, so their neighbours' counts and shares take in part of that weight.", "The empty d shell of Ba is projected on for the shares, and not for the counts.", "The d shell of Ba is wide enough to take in part of the neighbours' states, so its weight in the filled states can be too high.", "These states are calculated without spin–orbit coupling, which would split Ba 5p.", "The remaining notes are on the crystal's structure and ground state.", "The gap of a halide in r²SCAN+rVV10 is typically 25 to 35% too narrow, by our tests."], "caution": "The crystal's structure or ground state is in some doubt; see the notes after the results.", "values": {"filled_shells": {"Ba 5p": {"electrons_per_atom": 6.0, "centre_eV": -10.53, "lower_mark_eV": -10.6, "upper_mark_eV": -10.5}, "Al 3p": {"electrons_per_atom": 1.5, "centre_eV": null, "lower_mark_eV": null, "upper_mark_eV": -1.8}, "Cl 3p": {"electrons_per_atom": 5.5, "centre_eV": -1.29, "lower_mark_eV": -3.0, "upper_mark_eV": -0.3}}, "shares_within_0.3_eV_of_the_valence_band_top_percent": {"Cl 3p": 99, "the rest": 1}, "shares_within_0.3_eV_of_the_conduction_band_bottom_percent": {"Ba 5d": 51, "Cl 3p": 6, "Al 3p": 6, "the rest": 37}, "shares_of_the_highest_filled_state_percent": {"Cl 3p": 99}, "shares_of_the_lowest_empty_state_percent": {"Ba 5d": 10, "Cl 3p": 8, "Al 3p": 2, "the rest": 80}}, "structure": {"cell": {"a": 7.541, "b": 7.114, "c": 12.41, "beta": 102.79}, "sites": [["Ba", "2e", 0, 0.1405, 0.25], ["Al", "4g", 0.2114, 0.2807, 0.947], ["Cl", "4g", 0.0728, 0.208, 0.602], ["Cl", "4g", 0.2602, 0.4441, 0.3897], ["Cl", "4g", 0.2929, 0.28, 0.1239], ["Cl", "4g", 0.3554, 0.0749, 0.8734]], "relaxed_in": "r²SCAN+rVV10", "starting_structure": "a calculated one from the Materials Project"}, "ground_state": {"method": "r²SCAN+rVV10", "program": "our DFT code", "energy_above_hull_meV_per_atom": 0, "magnetic_order": "none"}, "notes_on_the_results": {"notes": ["Part of Al 3p lies far down, among the s bands, which pull its lower mark down to −13.7 eV, and can pull its centre too, which comes out at −7.15 eV, so neither is given as a value.", "The highest energy at which Ba 5p holds most of the states is −10.48 eV, and the next band begins 6.05 eV above that.", "The remaining notes are on the crystal's structure and ground state.", "Learned potentials relaxed some other structures of this formula and put them higher, and DFT didn't calculate them, so one may still be lower."]}, "run_times": {"this_property": ["Our DFT code, r²SCAN+rVV10 single point with density of states, 2 runs (22 atoms, 48 k-points, 320-point k-mesh for the density of states): 63 to 65 s each on 16 vCPUs (AMD EPYC).", "Of these, the runs added for the analysis of the shells (methods run: r²SCAN+rVV10) used 17 vCPU-minutes.", "Of these, the runs added for the analysis of the band edges (methods run: r²SCAN+rVV10) used 17 vCPU-minutes.", "A calculation may also rest on runs that weren't added for it."]}}